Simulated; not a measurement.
{"formula": "FeAl2I8", "space_group": "C2/m", "property": "magnetic ground state among collinear orders", "method": {"name": "r²SCAN+U+rVV10 (U = 2.5 eV on Fe)", "program": "dft", "known_error": "On oxides and halides with a U in our tests, it told rightly whether a magnet has a net moment or is an antiferromagnet in 158 of 184, missed measured ordered moments by 0.3 μB on average, and gave an order to 10 of 11 that really have none. Its competing phases and elements may have used any of our builds. Put on one zero, their energies agreed within 0.13 meV per atom in nine of ten, but about one magnetic run in fifty ended in another state."}, "notes": ["The moments are spins alone, and a site's is that within a sphere whose radius is about 0.4 of its atom's shortest bond.", "The values with spin–orbit coupling rest on a further run, with no atom moved and the spins started along c. All the others leave it out.", "In our tests on five chlorides and bromides, the gap in r²SCAN with a U was up to 1.5 eV too narrow.", "With spin–orbit coupling a gap in r²SCAN+U+rVV10 is usually too narrow, so it needn't be nearer the real one than the gap without."], "caution": "Some of these results are doubtful; see the notes after them.", "values": {"magnetic_order": "antiferromagnetic", "kind_of_order_is_decided_in_this_method": true, "net_moment_μB_per_formula_unit": 0.0, "site_moments_μB": {"Fe": [3.66, -3.66]}, "with_spin_orbit": {"sizes_of_spin_moments_μB": {"Fe": 3.65}}, "without_it_on_the_same_k_points": {"sizes_of_spin_moments_μB": {"Fe": 3.66}}, "list_of_orders": [{"order": "the ground state's order (spins opposed in all of the Fe–Fe pairs at 6.80 Å and all at 8.40 Å)", "energy_meV_per_magnetic_atom": -1.0}, {"order": "spins opposed in all of the Fe–Fe pairs at 6.80 Å and half at 8.40 Å", "energy_meV_per_magnetic_atom": -0.7}, {"order": "spins opposed in none of the Fe–Fe pairs at 6.80 Å and all at 8.40 Å", "energy_meV_per_magnetic_atom": -0.6}, {"order": "spins opposed in none of the Fe–Fe pairs at 6.80 Å and half at 8.40 Å", "energy_meV_per_magnetic_atom": -0.4}, {"order": "parallel spins", "energy_meV_per_magnetic_atom": 0}]}, "structure": {"cell": {"a": 14.387, "b": 8.677, "c": 6.797, "beta": 87.77}, "sites": [["Fe", "2a", 0, 0, 0], ["Al", "4i", 0.1724, 0, 0.3796], ["I", "4i", 0.1714, 0, 0.7573], ["I", "4i", 0.3401, 0, 0.268], ["I", "8j", 0.082, 0.2286, 0.2397]], "relaxed_in": "r²SCAN+U+rVV10 (U = 2.5 eV on Fe)", "starting_structure": "a calculated one, made by putting other elements into a structure from the Materials Project or the Crystallography Open Database and relaxing it with the learned potential PET-OMat"}, "ground_state": {"method": "r²SCAN+U+rVV10", "program": "dft", "energy_above_hull_meV_per_atom": 0}, "notes_on_the_results": {"notes": ["By their coarse meshes of k-points, the list's energies can be several meV off.", "The crystal's relaxation moved far from the starting structure.", "Spins are opposed in all of the Fe–Fe pairs at 6.80 Å and in all at 8.40 Å. With its spins parallel, the net moment is 4.00 μB per formula unit, which counts the spin outside the spheres too.", "This is the lowest state found from 11 collinear starts. The list's distances and energies, per Fe, are from rougher runs with fewer k-points, on the structure relaxed from parallel spins. With the full k-points, and relaxed only where that promised a gain, this state lies 1.0 meV per Fe below parallel spins. Relaxing this order promised next to no gain, so its structure is the one to which the parallel start relaxed. The list leaves out further states, from −0.3 up.", "The electrons with a U may settle in several states, and this is the lowest that a search found in this cell.", "The ground state's band edges weren't searched for again with spin–orbit coupling, so its gap with that may be too wide."]}}